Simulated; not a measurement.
{"formula": "La4FeSb2S10", "space_group": "Pbcm", "property": "relaxed structure and ground state", "method": {"name": "r²SCAN0", "program": "dft", "in_general": "The crystal is relaxed with density functional theory in a plane-wave PAW code, using r²SCAN0, a hybrid of r²SCAN with a quarter of exact exchange, with spin. DFT starts from a learned potential's guess (PET-MAD or PET-OMat) where that lies near the starting structure, and from the starting structure too where the guess goes far. A few collinear magnetic orders are tried wherever a moment survives, and the relaxation keeps the starting symmetry unless such an order lowers it. All this is at 0 K, for perfectly ordered crystals, without zero-point energy, spin–orbit coupling, a Hubbard U or long-range dispersion forces. Here r²SCAN relaxes each crystal first and searches its magnetic orders. r²SCAN0 then relaxes it again on a coarser k-mesh, and its energy is corrected to the usual mesh by the change that r²SCAN shows between the two. In HSE06, where we tested it, that leaves an error of about 2 meV per atom in an insulator, and up to 20 in a metal. Where both functionals give a crystal no moments and a gap of over 0.15 eV, and r²SCAN shows that the coarser mesh displaces its structure, that is corrected in the same way."}, "values": {"volume_Å3_per_atom": 22.8, "density_g_per_cm3": 5.04, "formation_energy_eV_per_atom": -1.791, "band_gap_eV": 3.11, "least_direct_gap_eV": 3.11, "magnetic_order": "antiferromagnetic", "net_spin_moment_μB_per_formula_unit": 0.0, "largest_atomic_spin_moment_μB": 3.44}, "structure": {"cell": {"a": 15.078, "b": 7.664, "c": 13.414}, "sites": [["La", "4c", 0.1239, 0.25, 0], ["La", "4c", 0.6262, 0.25, 0], ["La", "4d", 0.1899, 0.6211, 0.25], ["La", "4d", 0.4369, 0.3764, 0.25], ["Fe", "4c", 0.3763, 0.25, 0], ["Sb", "4d", 0.0376, 0.9626, 0.25], ["Sb", "4d", 0.2848, 0.0442, 0.25], ["S", "4d", 0.1266, 0.2349, 0.25], ["S", "4d", 0.3731, 0.7625, 0.25], ["S", "8e", 0.0436, 0.5738, 0.106], ["S", "8e", 0.2098, 0.585, 0.6062], ["S", "8e", 0.2902, 0.0736, 0.6024], ["S", "8e", 0.466, 0.0873, 0.1054]], "relaxed_in": "r²SCAN0", "starting_structure": "a measured one from the Crystallography Open Database", "before_relaxation": {"space_group": "Pbcm", "cell": {"a": 15.066, "b": 7.59, "c": 13.341}, "sites": [["La", "4c", 0.1226, 0.25, 0], ["La", "4c", 0.627, 0.25, 0], ["La", "4d", 0.1897, 0.6206, 0.25], ["La", "4d", 0.4372, 0.377, 0.25], ["Fe", "4c", 0.3756, 0.25, 0], ["Sb", "4d", 0.0354, 0.9549, 0.25], ["Sb", "4d", 0.2842, 0.0488, 0.25], ["S", "4d", 0.125, 0.2397, 0.25], ["S", "4d", 0.3734, 0.7597, 0.25], ["S", "8e", 0.0436, 0.5775, 0.1047], ["S", "8e", 0.2082, 0.5843, 0.6052], ["S", "8e", 0.2897, 0.0763, 0.6024], ["S", "8e", 0.4647, 0.0863, 0.1049]]}}, "measured": ["Measured at an unlisted temperature: a = 15.066 Å, b = 7.590 Å and c = 13.341 Å (Zhao et al., Inorganic Chemistry, 2009; COD 4303798). The relaxed volume is 1.6% larger. In the measured cell, the relaxed fractional coordinates put every atom within 0.07 Å of its measured place."], "notes_on_the_results": {"notes": ["Relaxed La₄FeSb₂S₁₀: space group Pbcm, 68 atoms in the primitive cell, 22.80 Å³ per atom, 5.04 g/cm³", "Neighbours: La1 has 10 S at 3.11 to 3.36 Å. La2 has 10 S at 3.06 to 3.35 Å. La3 has 8 S at 2.90 to 3.11 Å and 3 Sb (1 at 3.48, 1 at 3.54 and 1 at 3.64 Å). La4 has 8 S at 2.92 to 3.11 Å and 1 Sb at 3.43 Å. Fe has 4 S at 2.32 Å [FeS₄ tetrahedron]. Sb1 has 6 S (3 at 2.44 to 2.48 and 3 at 3.03 to 3.25 Å) and 1 La at 3.48 Å [2 more S at 3.55 Å]. Sb2 has 4 S (2 at 2.45, 1 at 2.54 and 1 at 2.80 Å) and 1 La at 3.43 Å [SbS₄, all to one side, with angles of 79, 84, 104 and 153°]. S1 has 3 Sb (1 at 2.48, 1 at 2.80 and 1 at 3.03 Å) and 3 La (1 at 3.11 and 2 at 3.36 Å). S2 has 1 Sb at 2.54 Å and 5 La at 2.97 to 3.35 Å. S3 has 1 Sb at 2.44 Å and 3 La (1 at 2.96, 1 at 3.11 and 1 at 3.20 Å). S4 has 2 Sb at 2.45 and 3.25 Å and 3 La (1 at 2.98, 1 at 3.12 and 1 at 3.21 Å). S5 and S6 have 1 Fe at 2.32 Å and 4 La at 2.90 to 3.26 Å. The shortest La–Fe distance is 3.61 Å, Sb–Sb 3.78 Å and Fe–Sb 3.95 Å.", "Formation energy: −1.791 eV per atom, from double hcp La (space group P6_3/mmc), ferromagnetic bcc Fe (space group Im-3m), rhombohedral Sb (space group R-3m) and orthorhombic S₈ (space group Fddd).", "Magnetism: antiferromagnetic, with no net moment. Spins are opposed in all of the Fe–Fe pairs at 5.35 Å and in none at 6.71 Å. The spins form alternating (010) layers, 3.8 Å apart. The moments within atomic spheres, whose radii are about 0.4 of each atom's shortest bond and so grow with it, are Fe ±3.44, S6 ±0.03 μB. r²SCAN searched the magnetic orders from six collinear starts, and its best with opposed spins was then relaxed in r²SCAN0, as were parallel spins. In r²SCAN0 it lies 4.3 meV per Fe below them. In r²SCAN itself, the best order with opposed spins lies 8.5 meV per Fe below parallel spins.", "r²SCAN had relaxed the crystal to 22.78 Å³ per atom.", "Band gap (r²SCAN0): 3.11 eV, direct, at Γ. On this structure r²SCAN's gap is 0.47 eV, and direct."]}, "run_times": {"this_calculation": ["The learned potential PET-OMat, first guess at the structure, which DFT may not use (68 atoms): 11 s on 4 vCPUs (AMD EPYC).", "r²SCAN single point, 12 runs (68 atoms): from 24 s (8 k-points, light settings) to 9.0 min (45 k-points, spin-polarised) on 16 vCPUs, summing to 36 min.", "r²SCAN single point, 2 runs (68 atoms, 2 k-points, spin-polarised): 52 to 56 s each on 4 vCPUs (AMD EPYC).", "r²SCAN relaxation (68 atoms, 45 k-points, spin-polarised, 9 steps): 7.6 min on 16 vCPUs (Intel Xeon).", "r²SCAN0 single point, 3 runs (68 atoms, spin-polarised): from 1.8 min (2 k-points) to 7.8 min (4 k-points) on 32 vCPUs (AMD EPYC), summing to 12 min.", "PBEsol+U single point, 4 runs (68 atoms, 2 k-points, spin-polarised): 43 to 56 s each on 4 vCPUs (AMD EPYC), summing to 3.4 min.", "PBEsol+U search for the lowest filling of the orbitals, 2 runs (68 atoms, 2 k-points, spin-polarised, light settings): 2.6 to 13 min each on 16 vCPUs (AMD EPYC).", "r²SCAN0 single point, 2 runs (68 atoms, 2 k-points, spin-polarised): 26 to 58 min each on 32 vCPUs.", "r²SCAN0 relaxation, 2 runs (68 atoms, 2 k-points, spin-polarised, 7 steps): 5.9 to 11 min each on 32 vCPUs.", "r²SCAN single point with band energies, 2 runs (68 atoms, 45 k-points, spin-polarised): 4.5 min (bands at 4 k-points) and 22 min (bands at 40 k-points) on 16 vCPUs.", "Together these used 83 vCPU-hours."]}}